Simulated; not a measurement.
{"formula": "LaAu2Zn", "space_group": "Cmcm", "property": "plasma frequency and Fermi velocity", "method": {"name": "r²SCAN", "program": "The DFT code and BoltzTraP2 26.3.1", "known_error": "In our tests on 28 metals, its plasma frequencies missed the measured ones by 13% in the median and were mostly too high, most of all in the magnets Fe and FeSn, at 1.7 and 2.6 times the measured."}, "notes": ["BoltzTraP2 interpolated the bands from 1388 irreducible k-points. The sums over the Fermi surface are at 300 K, without spin–orbit coupling. The plasma frequency is Drude's, unscreened. All electrons are taken to have one mean free path λ, which isn't calculated. Correlations that make electrons heavier are left out."], "caution": "The crystal's structure or ground state is in some doubt; see the notes after the results.", "structure": {"cell": {"a": 4.009, "b": 19.015, "c": 4.648}, "sites": [["La", "4c", 0, 0.101, 0.25], ["Au", "4c", 0, 0.4594, 0.25], ["Au", "4c", 0, 0.7376, 0.25], ["Zn", "4c", 0, 0.3253, 0.25]], "relaxed_in": "r²SCAN", "starting_structure": "a calculated one from the Alexandria database"}, "values": {"plasma_frequency_eV": 4.25, "rms_fermi_velocity_1e5_m_per_s": 4.82, "resistivity_times_mean_free_path_1e-16_ohm_m2": 14.2, "lowest_plasma_frequency_eV": 3.99, "highest_plasma_frequency_eV": 4.49, "resistivity_times_mean_free_path_along_best_axis_1e-16_ohm_m2": 12.8, "resistivity_times_mean_free_path_along_worst_axis_1e-16_ohm_m2": 15.9}, "ground_state": {"method": "r²SCAN", "program": "dft", "energy_above_hull_meV_per_atom": 37, "magnetic_order": "none"}, "notes_on_the_results": {"notes": ["The plasma frequency is 4.49 eV along a, 4.27 along c and 3.99 along b, with a root mean square of 4.25. On their own k-mesh, these sums have 0.66 states per eV and atom at the Fermi level.", "The resistivity times λ is 12.8 × 10⁻¹⁶ Ω m² along a, 14.3 along c and 15.9 along b, with a harmonic mean of 14.2.", "The remaining notes are on the crystal's structure and ground state.", "The crystal lies 37 meV per atom above another structure of this formula, one built by analogy with a form of PrAu₂Zn, in space group Pnma."]}, "run_times": {"this_property": ["r²SCAN single point with band energies (8 atoms, 280 k-points, bands at 96 k-points): 29 s on 4 vCPUs (Intel Xeon).", "r²SCAN single point with band energies, 7 runs (8 atoms, 280 k-points): from 9 s (bands at 212 k-points) to 31 s (bands at 320 k-points) on 16 vCPUs (Intel Xeon), summing to 2.4 min.", "BoltzTraP2, band interpolation and Boltzmann transport, 4 runs (8 atoms, 8 bands): from 5 s (212 irreducible k-points) to 13 s (1,388 irreducible k-points) on 4 vCPUs (Intel Xeon), summing to 33 s.", "Together these used 42 vCPU-minutes."]}}